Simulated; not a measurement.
{"formula": "PbMnIrO6", "space_group": "P-31c", "property": "effective masses", "method": {"name": "r²SCAN+U without spin–orbit coupling or phonons, as the bare bands' conductivity masses, averaged over each edge's carriers at 300 K", "program": "The DFT code and BoltzTraP2 26.3.1"}, "notes": ["A carrier's mass is the harmonic mean over directions.", "The distance to the next band is the least at one k-point, among the states within 0.1 eV of the edge.", "The moments are held in their order, which a real crystal may have lost at 300 K. Another order, even of nearly the same energy, can halve or double a heavy mass.", "Values are capped at 50 mₑ. A heavier mass is only rough, and the interpolation's noise can make it far too light.", "These masses can depend strongly on the U, and with the same U two codes differed by a quarter in one of our tests. Real carriers in such a crystal may hop as small polarons, which are left out.", "Coordinates of k are in the reciprocal axes of the conventional cell.", "The remaining notes are on the crystal's structure and ground state.", "With spin–orbit coupling a gap in r²SCAN+U is usually too narrow, so it needn't be nearer the real one than the gap without.", "The magnetic orders were compared without spin–orbit coupling, which is strong on Ir, and can change which is lowest.", "r²SCAN+U can choose the wrong magnetic order, or give one to a crystal that really has none."], "caution": "Some of these results are doubtful; see the notes after them.", "values": {"electron_mass_mₑ": 18, "electron_masses_by_direction_mₑ": {"in the ab plane": 13, "along c": "over 50"}, "electron_density_of_states_mass_mₑ": 18, "effective_density_of_conduction_states_at_300_K_per_cm3": 1.9e+21, "conduction_bottom_at": "near k = (0.21, 0, 0)", "distance_to_the_next_conduction_band_of_its_spin_eV": 0.19, "hole_mass_mₑ": 0.58, "hole_masses_by_direction_mₑ": {"in the ab plane": 0.62, "along c": 0.51}, "hole_density_of_states_mass_mₑ": 0.56, "effective_density_of_valence_states_at_300_K_per_cm3": 1.1e+19, "valence_top_at": "Γ", "distance_to_the_next_valence_band_of_its_spin_eV": 0.74}, "structure": {"cell": {"a": 5.102, "c": 10.427}, "sites": [["Pb", "2b", 0, 0, 0], ["Mn", "2c", "1/3", "2/3", 0.25], ["Ir", "2d", "2/3", "1/3", 0.25], ["O", "12i", 0.0047, 0.3801, 0.1492]], "relaxed_in": "r²SCAN+U (U = 1.7 eV on Mn)", "starting_structure": "a calculated one from the Alexandria database"}, "ground_state": {"method": "r²SCAN+U", "program": "dft", "energy_above_hull_meV_per_atom": 31, "magnetic_order": "antiferromagnetic"}, "notes_on_the_results": {"notes": ["Spin–orbit coupling, which is left out, takes much of r²SCAN+U's gap, so the real masses may be far from these, and even several times lighter.", "Electrons, whose edge lies at a point near k = (0.21, 0, 0): 13.4 mₑ in the ab plane and 59 along c, with a harmonic mean of 18.1. Their density-of-states mass, with all bands and valleys, is 18.1 mₑ. At the edge's own wavevector, the next band of its spin lies 0.42 eV higher. Among the states within 0.1 eV of the edge, that vertical distance falls to about 0.19 eV.", "The gap of these bands, 0.12 eV, is well under HSE06's, 0.65, but HSE06 can overstate the gaps of such compounds, so either may be the nearer.", "The real crystal may be a metal, without these band edges.", "The remaining notes are on the crystal's structure and ground state.", "The crystal has moments on Ir, which has no U, and in our tests on such compounds so narrow a gap in r²SCAN+U was typically a seventh of HSE06's."], "on_the_method": {"known_error": "We have no test on magnets or on bands as narrow as its electrons', whose masses depend strongly on the functional and the U, and whose real carriers often hop as small polarons."}}, "run_times": {"this_property": ["r²SCAN+U single point with band energies, 6 runs (18 atoms, 256 k-points, spin-polarised): from 30 s (bands at 37 k-points) to 2.5 min (bands at 320 k-points) on 16 vCPUs (Intel Xeon), summing to 7.3 min.", "BoltzTraP2, band interpolation and Boltzmann transport (18 atoms, 8 bands, 111 irreducible k-points): 6 s on 4 vCPUs (AMD EPYC).", "Together these used 2.0 vCPU-hours."]}}